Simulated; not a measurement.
{"formula": "LaCrO3", "space_group": "Pm-3m", "property": "Bader charges", "method": {"name": "r²SCAN+U (U = 1 eV on Cr), with Bader's analysis of the density", "program": "our DFT code", "known_error": "In our tests on over 100 crystals, our DFT code's and VASP's mean charges of an element differed by 0.01 e in the median, and by about 0.3 e at most, in perchlorates, where our DFT code's match a calculation with all the electrons."}, "notes": ["A Bader charge is not an oxidation state: in a salt it's usually smaller, and in an alloy it also counts how the atoms share the space.", "Our own script averages the atoms' charges, and gives any maximum of the density on a bond between two like atoms of a non-metal or metalloid to those atoms.", "The remaining notes are on the crystal's structure and ground state.", "A real form can lie above another if it is made at high pressure or temperature. DFT can also misrank two forms, as r²SCAN puts rutile above anatase, and hcp Co above bcc.", "In our tests on oxides, the gap in r²SCAN with a U missed measured ones by 0.5 eV on average, and was about as often too wide as too narrow.", "r²SCAN+U can choose the wrong magnetic order, or give one to a crystal that really has none."], "structure": {"cell": {"a": 3.875}, "sites": [["La", "1a", 0, 0, 0], ["Cr", "1b", 0.5, 0.5, 0.5], ["O", "3c", 0, 0.5, 0.5]], "relaxed_in": "r²SCAN+U (U = 1 eV on Cr)", "starting_structure": "a calculated one from the Materials Project"}, "values": {"mean_charges_e": {"La": 2.16, "Cr": 1.87, "O": -1.34}, "mean_basin_volumes_Å3": {"La": 17.6, "Cr": 6.9, "O": 11.2}}, "ground_state": {"method": "r²SCAN+U", "program": "our DFT code", "energy_above_hull_meV_per_atom": 40, "magnetic_order": "antiferromagnetic"}, "notes_on_the_results": {"notes": ["The remaining notes are on the crystal's structure and ground state.", "The crystal lies 40 meV per atom above another structure of this formula, a measured one (COD 2104121) in space group Pnma."]}, "run_times": {"this_property": ["Our DFT code, r²SCAN+U single point with Bader charges (10 atoms, 7×7×7 k-mesh, spin-polarised): 12 s on 4 vCPUs (AMD EPYC)."]}}